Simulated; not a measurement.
{"formula": "Mg2InSbO6", "space_group": "R3", "property": "phonon spectrum", "method": {"name": "harmonic phonons by finite displacements in r²SCAN", "program": "The DFT code for the forces and phonopy 4.13 for the interpolation, with our own scripts for the force constants and sums", "known_error": "In our tests of r²SCAN on insulators without moments, the highest optical frequency at Γ, without any longitudinal shift, was typically 1.3% from the measured one (91 crystals) and the entropy at 298 K 1.2% (62), with nine in ten within about 6 and 4%, but one soft polar mode was 30% too low."}, "notes": ["The force constants are from frozen waves at 4 distinct wavevectors, on a superlattice that is at least 10 Å across.", "The LO–TO splitting is from Born charges and ε∞ found by perturbation theory with r²SCAN.", "The optical frequencies at Γ are without the shift of the longitudinal modes.", "The sums over the modes are given whether or not the crystal survives to each temperature, and leave out anharmonicity and thermal expansion.", "An instability between the calculated wavevectors could be missed, as could a weak one to a uniform strain.", "The Debye temperature is that of a Debye spectrum with the same mean frequency, and can lie far from the usual one, which rests on the sound waves.", "The dispersion's lines are in the reciprocal axes of the conventional cell, and run from Γ up to the wave that doubles the primitive cell. A point with * is interpolated, which is least sure for the lowest branches, and can make a real mode imaginary. At ζ = 0 the longitudinal modes have their shift for that direction.", "Wavevectors q are in the reciprocal axes of the conventional cell.", "The values leave out spin–orbit coupling.", "The remaining notes are on the crystal's structure and ground state.", "The gap in r²SCAN is typically 20 to 30% too narrow, by our tests."], "structure": {"cell": {"a": 5.248, "c": 14.098}, "sites": [["Mg", "3a", 0, 0, 0], ["Mg", "3a", 0, 0, 0.4945], ["In", "3a", 0, 0, 0.2109], ["Sb", "3a", 0, 0, 0.7011], ["O", "9b", 0.0105, 0.7154, 0.6064], ["O", "9b", 0.0281, 0.345, 0.7673]], "relaxed_in": "r²SCAN", "starting_structure": "a calculated one, made by putting other elements into a structure from the Materials Project or the Crystallography Open Database and relaxing it with the learned potential PET-OMat"}, "values": {"has_imaginary_modes": false, "highest_frequency_cm-1": 729, "optical_frequencies_at_gamma_cm-1": [170, 203, 203, 261, 280, 280, 292, 292, 305, 316, 316, 380, 380, 380, 417, 429, 429, 439, 494, 494, 530, 546, 546, 608, 651, 651, 701], "highest_longitudinal_frequency_at_gamma_cm-1": 729, "frequencies_at_zone_boundary_cm-1": {"q = (0, 1/2, 1)": [112, 124, 134, 154, 167, 204, 241, 263, 280, 285, 302, 307, 336, 350, 362, 370, 389, 410, 426, 459, 476, 492, 517, 545, 574, 616, 623, 637, 687, 705], "q = (0, 0, 3/2)": [121, 121, 143, 143, 148, 183, 264, 278, 278, 312, 316, 316, 340, 340, 381, 381, 394, 418, 422, 422, 485, 485, 487, 556, 595, 595, 619, 619, 704, 718], "q = (1/2, 0, 1/2)": [121, 125, 130, 140, 167, 184, 243, 275, 288, 290, 318, 319, 333, 337, 347, 374, 391, 408, 409, 449, 472, 500, 506, 552, 577, 596, 611, 633, 706, 713]}, "dispersion_cm-1": {"(ζ, 0, 0)": {"ζ = 0": [0, 0, 0, 170, 203, 211, 261, 280, 285, 292, 297, 305, 316, 319, 380, 380, 389, 417, 429, 439, 455, 494, 530, 539, 546, 607, 608, 651, 701, 729], "ζ = 3/4*": [103, 107, 143, 162, 170, 181, 249, 276, 279, 297, 309, 320, 333, 353, 360, 372, 392, 402, 430, 456, 461, 494, 517, 540, 578, 597, 619, 634, 702, 711], "ζ = 3/2": [112, 124, 134, 154, 167, 204, 241, 263, 280, 285, 302, 307, 336, 350, 362, 370, 389, 410, 426, 459, 476, 492, 517, 545, 574, 616, 623, 637, 687, 705]}, "(ζ, ζ, 0)": {"ζ = 0": [0, 0, 0, 170, 203, 211, 261, 280, 285, 292, 297, 305, 316, 319, 380, 380, 389, 417, 429, 439, 455, 494, 530, 539, 546, 607, 608, 651, 701, 729], "ζ = 1/3*": [118, 125, 136, 146, 165, 184, 244, 267, 273, 297, 307, 323, 339, 343, 357, 375, 392, 398, 413, 458, 472, 497, 508, 553, 581, 602, 615, 636, 696, 710], "ζ = 1/2": [112, 124, 134, 154, 167, 204, 241, 263, 280, 285, 302, 307, 336, 350, 362, 370, 389, 410, 426, 459, 476, 492, 517, 545, 574, 616, 623, 637, 687, 705]}, "(0, 0, ζ)": {"ζ = 0": [0, 0, 0, 180, 203, 203, 271, 280, 280, 292, 292, 316, 316, 364, 380, 380, 397, 419, 429, 429, 470, 494, 494, 546, 546, 556, 651, 651, 700, 722], "ζ = 3/4*": [72, 72, 116, 175, 179, 181, 263, 269, 281, 309, 309, 327, 327, 340, 380, 383, 396, 420, 426, 426, 479, 489, 490, 556, 562, 566, 639, 642, 702, 720], "ζ = 3/2": [121, 121, 143, 143, 148, 183, 264, 278, 278, 312, 316, 316, 340, 340, 381, 381, 394, 418, 422, 422, 485, 485, 487, 556, 595, 595, 619, 619, 704, 718]}}, "density_of_states": {"bin_width_cm-1": 40, "percent_of_modes": [0, 1, 4, 7, 7, 0, 8, 11, 9, 9, 6, 7, 7, 4, 5, 7, 1, 6, 0]}, "mean_frequency_cm-1": 384, "mean_frequency_by_element_cm-1": {"Mg": 331, "In": 175, "Sb": 243, "O": 460}, "debye_temperature_of_the_mean_frequency_K": 737, "widest_gap_cm-1": 36, "branch_groups": [{"branches": 6, "range_cm-1": [0, 211], "kinetic_energy_percent": {"In": 41, "Sb": 33, "O": 16}}, {"branches": 22, "range_cm-1": [241, 651], "kinetic_energy_percent": {"O": 69, "Mg": 24}}, {"branches": 2, "range_cm-1": [687, 729], "kinetic_energy_percent": {"O": 93}}], "zero_point_energy_meV_per_atom": 71.4, "vibrational_free_energy_meV_per_atom": {"50 K": 71, "100 K": 70, "200 K": 64, "298 K": 50, "600 K": -26, "1000 K": -182}, "vibrational_entropy_J_per_K_mol_atoms": {"50 K": 0.6, "100 K": 3.0, "200 K": 9.9, "298 K": 16.4, "600 K": 31.2, "1000 K": 43.3}, "isochoric_heat_capacity_J_per_K_mol_atoms": {"50 K": 1.7, "100 K": 6.0, "200 K": 14.1, "298 K": 18.5, "600 K": 23.0, "1000 K": 24.2}, "isochoric_specific_heat_at_298_K_J_per_g_K": 0.486, "mean_on_site_force_constant_N_per_m": {"Mg": 172, "In": 274, "Sb": 583, "O": 222}, "rms_displacement_along_one_axis_at_298_K_Å": {"Mg": 0.071, "In": 0.061, "Sb": 0.052, "O": 0.071}, "rms_displacement_along_one_axis_at_0_K_Å": {"Mg": 0.049, "In": 0.032, "Sb": 0.028, "O": 0.052}, "rms_displacement_by_axis_at_298_K_Å": {"Mg": {"c": 0.075, "perpendicular to c": 0.069}, "In": {"c": 0.064, "perpendicular to c": 0.06}, "Sb": {"c": 0.053, "perpendicular to c": 0.051}, "O": {"c": 0.074, "perpendicular to c": 0.069}}}, "ground_state": {"method": "r²SCAN", "program": "dft", "energy_above_hull_meV_per_atom": 0, "magnetic_order": "none"}, "notes_on_the_results": {"notes": ["The zone's boundary is listed only where a wave doubles the cell. The softest mode there has 61% of its kinetic energy on In, 20% on Sb and 12% on O. In moves furthest."]}, "run_times": {"this_property": ["r²SCAN single point, 21 runs (10 atoms, 200 k-points): 14 to 22 s each on 4 vCPUs (AMD EPYC), summing to 7.1 min.", "r²SCAN single point, 72 runs (20 atoms, 100 k-points): 11 to 22 s each on 16 vCPUs (AMD EPYC), summing to 17 min.", "r²SCAN DFPT permittivity and Born charges with their ground state (10 atoms, 98 k-points, further k-points of its own for the field's response): 9 s on 16 vCPUs (AMD EPYC).", "phonopy, phonon spectrum and thermal properties from given force constants (10 atoms): 6 s on 4 vCPUs (AMD EPYC).", "phonopy, phonon density of states from given force constants (10 atoms): 4 s on 4 vCPUs (AMD EPYC).", "phonopy, phonon dispersion from given force constants (10 atoms): 2 s on 4 vCPUs (AMD EPYC).", "Together these used 5.0 vCPU-hours."]}}